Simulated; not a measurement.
{"formula": "MgCu2Zn9", "space_group": "P6/mmm", "property": "orbital make-up of the electronic states", "method": {"name": "r²SCAN, with Löwdin's projections of the states", "program": "our DFT code", "known_error": "In our tests on 61 crystals, our DFT code and VASP agreed within 0.05 eV on a centre and 1 point on a share nine times in ten, but another choice of orbitals often changes a share by 10 to 60% of itself, and typically moves a centre by 0.1 eV, or by 0.3 for an early metal's d and 0.7 for a metal's p."}, "notes": ["Our DFT code projects the states on free atoms' orbitals, made orthogonal by Löwdin's method, and our own script averages over energy, so counts and shares are approximate.", "A shell's centre is the mean energy of the middle 80% of its filled states, over all its element's atoms, and its marks are the means around their 10% and 90% points. Its count includes its share of the bonds, so a formally empty shell has one too.", "In our tests against measurement (in arXiv:1505.05245 and arXiv:2007.11150), r²SCAN put the d states of Zn and Cd 1.6 to 3.2 eV too high.", "Energies are from the Fermi level, and states are counted down to −12 eV, or −17 for Zn 3d. A shell may have gaps between its marks, so its centre is a mean and needn't be a level. Weight in a distant band can pull a mark far out, and the centre too.", "Densities of states are of both spins, and are converged to about 5%, except beside narrow peaks and in dips. Those at the Fermi level are averaged over about 0.1 eV, so beside a steep edge they take in its tail."], "caution": "Some of these results are doubtful; see the notes after them.", "structure": {"cell": {"a": 8.36, "c": 2.835}, "sites": [["Mg", "1a", 0, 0, 0], ["Cu", "2c", "1/3", "2/3", 0], ["Zn", "3f", 0.5, 0, 0], ["Zn", "6m", 0.1816, 0.3632, 0.5]], "relaxed_in": "r²SCAN", "starting_structure": "a calculated one from the Alexandria database"}, "values": {"filled_shells": {"Cu 3d": {"electrons_per_atom": 9.8, "centre_eV": -3.5, "lower_mark_eV": -4.5, "upper_mark_eV": -2.7}, "Zn 3d": {"electrons_per_atom": 10.0, "centre_eV": -7.75, "lower_mark_eV": -8.3, "upper_mark_eV": -7.2}}, "states_at_the_fermi_level_per_eV_per_atom": 0.23, "mean_states_per_eV_per_atom_in_ranges_from_the_fermi_level": {"−1.5 to 0 eV": 0.29, "−0.3 to 0 eV": 0.28, "0 to 0.3 eV": 0.21, "0 to 1.5 eV": 0.22}, "shares_at_the_fermi_level_percent": {"Cu 3d": 3, "Zn 3d": 2, "the rest": 95}, "states_at_the_fermi_level_per_eV_per_atom_of_its_element": {"Cu 3d": 0.045, "Zn 3d": 0.005}}, "ground_state": {"method": "r²SCAN", "program": "our DFT code", "energy_above_hull_meV_per_atom": 55, "magnetic_order": "none"}, "notes_on_the_results": {"notes": ["Within 1.5 eV of the Fermi level the density of states, per eV and atom and averaged over about 0.1 eV, is highest (0.35) at −1.40 eV. Within 1.5 eV of the Fermi level it is lowest (0.17) at +0.65 eV.", "The rest of the states lies in shells that aren't named, such as most elements' outer s, or in no orbital, as between the atoms. At the Fermi level it is so large that the named shells are a poor description. Most metals' empty p shells aren't projected on, so their neighbours' counts and shares take in part of that weight."]}, "run_times": {"this_property": ["Our DFT code, r²SCAN single point with density of states (12 atoms, 300 k-points, 1,863-point k-mesh for the density of states): 18 s on 16 vCPUs (AMD EPYC)."]}}